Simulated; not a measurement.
{"formula": "Ca4Pt2AgAu", "space_group": "R-3m", "property": "plasma frequency and Fermi velocity", "method": {"name": "r²SCAN", "program": "The DFT code and BoltzTraP2 26.3.1", "known_error": "In our tests on 28 metals, its plasma frequencies missed the measured ones by 13% in the median and were mostly too high, most of all in the magnets Fe and FeSn, at 1.7 and 2.6 times the measured."}, "notes": ["BoltzTraP2 interpolated the bands from 826 irreducible k-points. The sums over the Fermi surface are at 300 K, without spin–orbit coupling. The plasma frequency is Drude's, unscreened. All electrons are taken to have one mean free path λ, which isn't calculated. Correlations that make electrons heavier are left out."], "values": {"plasma_frequency_eV": 5.26, "rms_fermi_velocity_1e5_m_per_s": 6.61, "resistivity_times_mean_free_path_1e-16_ohm_m2": 13.3, "lowest_plasma_frequency_eV": 5.23, "highest_plasma_frequency_eV": 5.32, "resistivity_times_mean_free_path_along_best_axis_1e-16_ohm_m2": 13.2, "resistivity_times_mean_free_path_along_worst_axis_1e-16_ohm_m2": 13.3}, "structure": {"cell": {"a": 5.01, "c": 24.593}, "sites": [["Ca", "6c", 0, 0, 0.1264], ["Ca", "6c", 0, 0, 0.3764], ["Pt", "6c", 0, 0, 0.2527], ["Ag", "3a", 0, 0, 0], ["Au", "3b", 0, 0, 0.5]], "relaxed_in": "r²SCAN", "starting_structure": "a calculated one from the Alexandria database"}, "ground_state": {"method": "r²SCAN", "program": "dft", "energy_above_hull_meV_per_atom": 37, "magnetic_order": "none"}, "notes_on_the_results": {"notes": ["The plasma frequency is 5.23 eV in the ab plane and 5.32 along c, with a root mean square of 5.26. On their own k-mesh, these sums have 0.54 states per eV and atom at the Fermi level.", "The resistivity times λ is 13.2 × 10⁻¹⁶ Ω m² in the ab plane and 13.3 along c, with a harmonic mean of 13.3."]}, "run_times": {"this_property": ["r²SCAN single point with band energies (8 atoms, 256 k-points, bands at 58 k-points): 10 s on 4 vCPUs (AMD EPYC).", "r²SCAN single point with band energies, 6 runs (8 atoms, 256 k-points): from 10 s to 16 s (both of those: bands at 320 k-points) on 16 vCPUs, summing to 79 s.", "BoltzTraP2, band interpolation and Boltzmann transport, 4 runs (8 atoms): from 8 s (4 bands, 58 irreducible k-points) to 12 s (5 bands, 826 irreducible k-points) on 4 vCPUs (Intel Xeon), summing to 39 s.", "Together these used 24 vCPU-minutes."]}}